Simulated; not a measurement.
{"formula": "Sr2Ti2As2OF2", "space_group": "I4/mmm", "property": "surface energy and band edges", "of": {"face": "(1 0 1)", "terminations": ["TiO, with Sr at 0.70 Å beneath it as cut", "Sr, with F at 0.29 Å beneath it as cut"]}, "method": {"name": "r²SCAN on a slab", "program": "dft", "known_error": "Magnets with a gap are untested, and on ten faces of other crystals ionisation energies were on average 0.8 eV too low in r²SCAN and 0.4 eV off in HSE06, and up to 1.7 and 1.1 too low."}, "notes": ["Those differ slightly, which adds to the error of any difference between the runs, and can by itself fail a check.", "The slab was started in the crystal's magnetic order, and no other was tried at the face.", "The moments are sizes, for each element's outermost atoms, however deep those lie. Each is within a sphere whose radius is about 0.4 of its atom's shortest bond, so a change in that bond at the face changes the value by that alone.", "The slab's two sides differ, so its energy and stress are their means, and any pair of numbers is in the order of the terminations.", "The slab's atoms weren't shaken in DFT, so any distortion that orders the orbitals at the face may have been missed. In our tests with a U on six faces whose ions have a choice of orbitals, shaking lowered two surface energies, by 12 and 23%.", "The slab is bare and stoichiometric. A learned potential (PET-OMat) chose its cut and starting positions, from which r²SCAN relaxed it, with its middle held. A reconstruction may have been missed.", "The remaining notes are on the crystal's structure and ground state.", "r²SCAN can choose the wrong magnetic order, or give one to a crystal that really has none."], "caution": "The crystal's structure or ground state is in some doubt; see the notes after the results.", "structure": {"cell": {"a": 4.048, "c": 19.511}, "sites": [["Sr", "4e", 0, 0, 0.1774], ["Ti", "4c", 0, 0.5, 0], ["As", "4e", 0, 0, 0.4081], ["O", "2a", 0, 0, 0], ["F", "4d", 0, 0.5, 0.25]], "relaxed_in": "r²SCAN", "starting_structure": "a calculated one from the Materials Project", "slab": {"atoms": 108, "thickness_A": 23.8, "surface_cell": {"a": 8.1, "b": 10.17, "gamma": 78.5}}}, "values": {"mean_surface_energy_J_per_m2": 1.06, "ionisation_energy_eV": [2.3, 2.8], "electron_affinity_eV": [2.05, 2.55], "mean_tensile_surface_stress_averaged_over_directions_N_per_m": 0.9, "outer_atoms_move_out_from_slab_middle_A": [{"Ti": -0.24, "O": -0.05}, {"Sr": -0.2}], "moment_within_spheres_of_topmost_atoms_μB": [{"Ti": 0.68}, {"Ti": 0.16}], "their_moment_within_spheres_in_the_crystal_μB": [{"Ti": 0.46}, {"Ti": 0.46}]}, "ground_state": {"method": "r²SCAN", "program": "dft", "energy_above_hull_meV_per_atom": 0, "magnetic_order": "antiferromagnetic"}, "notes_on_the_results": {"notes": ["A calculation of the band edges in HSE06 failed.", "The cut breaks 9.9 Sr–As (3.31 to 3.32 Å), 5.0 Sr–F (2.47 Å), 5.0 Ti–As (2.69 to 2.72 Å), 5.0 Ti–Ti (2.82 to 2.90 Å) and 2.5 Ti–O (2.02 Å) bonds per nm², besides 2.5 Sr–O (3.46 Å) contacts, for the two new faces together.", "Another cut of this face gives 1.1 J/m², as the mean of its two sides.", "The remaining notes are on the crystal's structure and ground state.", "In its magnetic order, a distortion shifts atoms by up to 0.03 Å, which is averaged out in the structure that is given.", "Without a U, the gap in r²SCAN of a compound with moments on an open d shell can be several times too narrow."]}, "run_times": {"this_property": ["The learned potential PET-OMat, first guess at the structure, which DFT may not use (36 atoms): 9 s on 4 vCPUs (AMD EPYC).", "The learned potential PET-OMat, screening and relaxations of candidate slabs, 5 runs: from 41 s (at most 96 atoms, 1 face) to 2.8 min (at most 96 atoms, 6 faces) on 16 vCPUs (AMD EPYC), summing to 7.8 min.", "r²SCAN single point, 16 runs (spin-polarised): from 31 s (36 atoms, 4×4×4 k-mesh) to 12 min (108 atoms, 12 k-points, cell with vacuum) on 16 vCPUs (AMD EPYC), summing to 71 min.", "r²SCAN single point, 4 runs (108 atoms, spin-polarised, cell with vacuum): from 13 min to 65 min (both of those: 42 k-points) on 32 vCPUs, summing to 2.0 h.", "r²SCAN relaxation in a fixed cell, 6 runs (spin-polarised, cell with vacuum): from 5.0 min (72 atoms, 6 k-points, 7 steps) to 15 min (72 atoms, 9 k-points, 9 steps) on 16 vCPUs, summing to 58 min.", "r²SCAN relaxation in a fixed cell (108 atoms, 20 k-points, spin-polarised, cell with vacuum, 17 steps): 33 min on 32 vCPUs (AMD EPYC).", "r²SCAN single point with band energies, 4 runs (spin-polarised): from 12 s (36 atoms, 12 k-points, bands at 1 k-point) to 15 min (108 atoms, 12 k-points, bands at 17 k-points, cell with vacuum) on 16 vCPUs (AMD EPYC), summing to 30 min.", "HSE06 single point with band energies, 3 runs (36 atoms, 12 k-points, spin-polarised): from 97 s (bands at 4 k-points) to 2.2 min (bands at 11 k-points) on 32 vCPUs (AMD EPYC), summing to 5.9 min.", "PBEsol+U single point, 2 runs (36 atoms, 9 k-points, spin-polarised): 36 to 73 s each on 4 vCPUs (AMD EPYC).", "PBEsol+U search for the lowest filling of the orbitals (36 atoms, 9 k-points, spin-polarised, light settings): 7.5 min on 16 vCPUs (AMD EPYC).", "HSE06 single point with band energies (36 atoms, 12 k-points, bands at 4 k-points, spin-polarised): 11 min on 32 vCPUs (AMD EPYC).", "HSE06 single point, unfinished, 3 runs (72 atoms, spin-polarised, cell with vacuum): from 5.0 h (4 k-points) to 5.0 h (6 k-points) on 32 vCPUs (AMD EPYC), summing to 15 h.", "r²SCAN single point, 3 runs (spin-polarised, cell with vacuum): from 14 min (72 atoms, 12 k-points) to 74 min (72 atoms, 49 k-points) on 16 vCPUs (AMD EPYC), summing to 2.3 h.", "r²SCAN single point, 2 runs (108 atoms, 49 k-points, spin-polarised, cell with vacuum): 56 min to 1.7 h each on 32 vCPUs (AMD EPYC).", "r²SCAN relaxation in a fixed cell, 2 runs (72 atoms, spin-polarised, cell with vacuum): 26 min (9 k-points, 6 steps) and 61 min (25 k-points, 4 steps) on 16 vCPUs (AMD EPYC).", "r²SCAN relaxation in a fixed cell (108 atoms, 25 k-points, spin-polarised, cell with vacuum, 6 steps): 2.1 h on 32 vCPUs (AMD EPYC).", "r²SCAN single point with band energies (108 atoms, 49 k-points, bands at 13 k-points, spin-polarised, cell with vacuum): 93 min on 32 vCPUs (AMD EPYC).", "Together these used 879 vCPU-hours.", "These runs were for 4 cuts of its faces together."]}}